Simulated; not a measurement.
{"formula": "ZnBe3Se4", "space_group": "P-43m", "property": "point defect", "of": {"defect": "Se on Zn's site"}, "method": {"name": "r²SCAN supercell at one k-point, searched from several starting structures in PBEsol, corrected for its size, and set against HSE06's band edges", "program": "VASP 6.6.1, with our DFT code for the band edges and the permittivity, and pydefect 0.10.1 for the correction", "known_error": "This sort of defect wasn't checked systematically, but donors' levels deeper than 0.1 eV were 0.4 eV from measured ones on average, and anion vacancies' 0.6 eV; formation energies were 0.5 eV off for Schottky and Frenkel pairs, nearly all in halides, and a like calculation of neutral oxygen vacancies was 0.8 eV off."}, "notes": ["The remaining notes are on the crystal's structure and ground state.", "The gap in r²SCAN is typically 20 to 30% too narrow, by our tests."], "caution": "Some of these results are doubtful; see the notes after them.", "values": {"host_band_gap_eV": 3.56, "stable_charges": [2, 1, 0, -2], "further_charges_may_be_stable": true, "transition_levels": [{"charges": "+2/+1", "above_valence_band_eV": 0.45, "below_conduction_band_eV": 3.11}, {"charges": "+1/0", "above_valence_band_eV": 1.05, "below_conduction_band_eV": 2.51}, {"charges": "0/-2", "above_valence_band_eV": 2.25, "below_conduction_band_eV": 1.31}], "formation_energy_with_fermi_level_at_valence_band_top_eV": {"+2": 0.88, "+1": 1.33, "0": 2.38, "-1": 4.63, "-2": 6.88}, "formation_energy_with_fermi_level_in_mid_gap_eV": 2.38, "growth_for_these_energies": {"favours_the_defect": "most", "chemical_potentials_from_elements_at_0_K_eV": {"Se": 0.0, "Zn": -1.7}, "in_equilibrium_with": ["the phases into which the crystal would decompose, in its place", "elemental Se", "solid ZnSe from the Materials Project"]}, "opposite_growth": {"chemical_potentials_from_elements_at_0_K_eV": {"Se": -1.7, "Zn": 0.0}, "in_equilibrium_with": ["the phases into which the crystal would decompose, in its place", "elemental Zn", "solid ZnSe from the Materials Project"], "adds_to_formation_energy_eV": 3.4}, "unpaired_electrons": {"+2": 0, "+1": 1, "0": 0, "-2": 0}, "capture_of_a_carrier": {"charge_before": -2, "captures": "hole", "zero_phonon_line_eV": 2.25, "relaxation_energy_eV": 0.79, "mean_phonon_energy_meV": 24, "huang_rhys_factor": 32.5, "classical_barrier_to_nonradiative_capture_eV": 0.66, "emission_peak_if_radiative_eV": 1.45, "emission_width_at_300_K_eV": 0.49}}, "structure": {"cell": {"a": 5.293}, "sites": [["Zn", "1a", 0, 0, 0], ["Be", "3c", 0, 0.5, 0.5], ["Se", "4e", 0.2618, 0.2618, 0.2618]], "relaxed_in": "r²SCAN", "starting_structure": "a calculated one, made by putting other elements into a structure from the Materials Project or the Crystallography Open Database and relaxing it with the learned potential PET-OMat"}, "ground_state": {"method": "r²SCAN", "program": "our DFT code", "energy_above_hull_meV_per_atom": 25, "magnetic_order": "none"}, "notes_on_the_results": {"notes": ["Charges from +4 to −2 were calculated, in a supercell of 64 atoms whose images lie 10.6 Å apart. There, at one mean-value k-point, away from Γ, VASP relaxed 27 defect structures with PBEsol, and then, with r²SCAN, the best at each charge that the defect held. A relaxation stops, often at its first step in the second functional, once it is predicted to gain under 4 meV more in the first or 8 meV in the second, and that gain is counted. One that runs out of steps may have up to 50 meV left. The size correction (after Kumagai and Oba) uses a static permittivity of 8.1.", "Aligned by the mean electrostatic potential, HSE06's valence-band top lies 0.34 eV below r²SCAN's, and its conduction-band bottom 0.06 eV above r²SCAN's, whose gap is 3.17 eV with the supercell's settings. Unless it is said below, a deep level stays put while those edges move, so its depth changes by that edge's shift.", "The level (0/−2) takes more than one electron at once, but there the charge −1 lies 0.01 eV higher, so near that a negative U isn't shown.", "At a charge of +2, it has 4 Se at 2.49 to 2.59 Å, where Zn had 4 Se at 2.40 Å. At a charge of +1, with one unpaired electron and 81% of the atoms' spin on two Se, it has 4 Se at 2.50 to 2.94 Å, where Zn had 4 Se at 2.40 Å, and lies 0.5 Å off the site. At a charge of 0, it has 3 Se at 2.51 Å, where Zn had 4 Se at 2.40 Å (of which 1 Se is now 3.20 Å away), and lies 0.8 Å off the site. At a charge of −2, it has 2 Be at 2.27 to 2.34 Å and 2 Se at 2.34 to 2.68 Å, where Zn had 4 Se at 2.40 Å (of which 2 Se are now 3.34 Å away), and lies 1.5 Å off the site, and one Se atom has moved 1.0 Å away from the defect's site, and two Se have formed a bond of 2.85 Å.", "These energies put the crystal 25 meV per atom above its competing phases of other formulas, which is within the functional's error, so it is taken as level with them, which narrows the chemical potentials' range or fixes them.", "At a charge of −2 the defect can capture a hole from the valence-band top, which frees 2.25 eV. The atoms then move, by 9.2 amu^½ Å in mass-weighted distance, and give 0.79 eV to phonons, so the emission peaks at 1.45 eV. Of that relaxation, 0.06 eV is the correction for the cell's size, mostly for the ions' polarisation beyond it. The motion and its forces are only those within the cell. By the forces that set off that motion, the phonons' mean energy is 24 meV, and so the Huang–Rhys factor is 33. That makes the band 0.33 eV wide at half its height in the cold, and 0.49 eV at 300 K. The two states' parabolas cross 0.66 eV up, which is the classical barrier to capture without light. Any error in HSE06's gap passes into these energies. This capture is at the level (−1/−2), 2.25 eV above the valence-band top and 1.31 eV below the conduction-band bottom. That isn't among the levels above, since the state at a charge of −1 misses being stable by 0.01 eV where it comes nearest. In that state, with one unpaired electron and 81% of the atoms' spin on two Se, it has 3 Se at 2.45 to 2.90 Å, where Zn had 4 Se at 2.40 Å (of which 1 Se is now 3.24 Å away), and lies 1.0 Å off the site. Stiff modes rule the phonons' mean energy, so the Huang–Rhys factor is a lower bound. In our tests in GaN, this method's emission peaks were 0.15 to 0.9 eV too low.", "With the Fermi level less than 0.12 eV below the conduction-band bottom its energy is below zero, so it would form until it had pushed the Fermi level back.", "Only the nearest neighbours are listed, so longer bonds may be left out. HSE06 often makes so wide a gap too narrow, by a few tenths of an eV or, in the widest, by over 2 eV, so levels may lie further from one edge or both than is given, and one just inside the true gap may be missed. The edges' error also passes into the formation energies of charged states, and of those with a shallow or localised carrier."]}, "run_times": {"this_property": ["Our DFT code, r²SCAN single point (8 atoms, 54 k-points): 6 s on 4 vCPUs (AMD EPYC).", "Our DFT code, HSE06 single point (8 atoms, 32 k-points): 10 s on 16 vCPUs (AMD EPYC).", "Our DFT code, r²SCAN single point with band energies (8 atoms, 128 k-points, bands at 4 k-points): 9 s on 4 vCPUs (AMD EPYC).", "Our DFT code, r²SCAN DFPT Γ-point phonons, permittivity and Born charges with their ground state (8 atoms, 54 k-points, further k-points of its own for the field's response): 44 s on 4 vCPUs (AMD EPYC).", "pydefect, finite-size charge corrections, 27 runs: 2 to 3 s each on 4 vCPUs (AMD EPYC), summing to 80 s.", "Its runs, timed or not, include those on the perfect crystal, and any on an element, but not those behind its hull of competing phases."]}}